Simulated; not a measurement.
{"formula": "SrCaAgAu", "space_group": "Amm2", "property": "electric field gradients and quadrupole couplings", "method": {"name": "r²SCAN", "program": "dft", "known_error": "These runs use's own PAW data, which differ from the ground state's."}, "notes": ["The gradients are for atoms at rest. Vzz is the tensor's principal value of largest size. A coupling is the size of eQVzz/h, for the isotope's tabulated quadrupole moment Q (Stone, IAEA, INDC(NDS)-0833, 2021).", "Spin–orbit coupling is left out, which can move the gradients at and beside Au. In our tests it moved some heavy elements' by next to nothing, and Bi's in Bi₂Se₃ by over half."], "caution": "Some of these results are doubtful; see the notes after them.", "values": {"sites": {"Sr": {"Vzz_1e21_V_per_m2": 0.79, "asymmetry": 0.44, "isotope": "87Sr", "quadrupole_coupling_size_MHz": 5.81, "highest_NQR_line_MHz": 0.953}, "Ca": {"Vzz_1e21_V_per_m2": 1.01, "asymmetry": 0.16, "isotope": "43Ca", "quadrupole_coupling_size_MHz": 0.993, "highest_NQR_line_MHz": 0.212}, "Ag": {"Vzz_1e21_V_per_m2": 7.49, "asymmetry": 0.02}, "Au": {"Vzz_1e21_V_per_m2": -13.6, "asymmetry": 0.19, "Vzz_axis": "along a", "isotope": "197Au", "quadrupole_coupling_size_MHz": 180, "highest_NQR_line_MHz": 90.4}}}, "structure": {"cell": {"a": 4.657, "b": 4.228, "c": 11.457}, "sites": [["Sr", "2a", 0, 0, 0], ["Ca", "2b", 0.5, 0, 0.2801], ["Ag", "2b", 0.5, 0, 0.5732], ["Au", "2a", 0, 0, 0.72]], "relaxed_in": "r²SCAN", "starting_structure": "a calculated one from the Alexandria database"}, "ground_state": {"method": "r²SCAN", "program": "dft", "energy_above_hull_meV_per_atom": 23, "magnetic_order": "none"}, "notes_on_the_results": {"notes": ["By Löwdin's projections in the DFT code, Au's d orbitals hold 9.72 electrons, and dxy + dx²−y² − (dxz + dyz)/2 − dz² is 0.00, with z along the axis of Vzz. These counts move charge from anions to cations, so they compare only between sites with like neighbours, and to about 0.03 electron. A positive imbalance makes Vzz more positive, but uneven p orbitals, which aren't counted, often outweigh it.", "The gradient at Au is less sure than the known error says. Those of linear gold(I) were 11 to 38% too small, and those of square-planar gold(III) up to 1.9 mm/s off, most of all where the measured one is near zero.", "At Sr, Ca and Ag, a coarser mesh of k-points may change the gradient by up to a quarter, or by 0.04 × 10²¹ V/m² where it is small."]}, "run_times": {"this_property": ["r²SCAN single point with electric field gradients (4 atoms, 9,000 k-points): 1.9 min on 4 vCPUs (Intel Xeon).", "r²SCAN single point with electric field gradients on a coarser k-mesh as a check (4 atoms, 3,600 k-points): 66 s on 4 vCPUs (Intel Xeon).", "r²SCAN single point (4 atoms, 1,920 k-points): 61 s on 4 vCPUs (AMD EPYC).", "Together these used 16 vCPU-minutes."]}}